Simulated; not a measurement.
{"formula": "LaPd2Zn3", "space_group": "P6/mmm", "property": "optical response and colour of a metal", "method": {"name": "r²SCAN", "program": "dft", "known_error": "In our tests on 21 metals, its reflectance near 633 nm missed the measured one by 4 percentage points in the median, but by 19 to 28 in copper, TiN and AuAl₂, and in an earlier test by 38 in VN."}, "notes": ["The spectrum is that of independent particles, without local fields or spin–orbit coupling. The free electrons' damping isn't calculated, but taken as 0.1 eV. The transitions between bands are smeared by 0.1 eV, and their lifetimes, which would smooth peaks and dips, are left out.", "A reflectance is a flat surface's at normal incidence, and the colour is that of its mirror reflection in daylight. They and ε are means over polarisations. The film is free-standing and has that mean ε, and the sunlight is AM1.5G. The sphere is far smaller than the wavelength, and a value for a range is a mean over photon energy.", "r²SCAN misplaces the f levels of La, so the transitions from or to them are unreliable.", "The lowest plasmon is taken as the first energy at which ε₁ rises through zero with an ε₂ under 2, or under 5 if that zero is sharp. The strongest peak of energy loss can lie far higher. Over 8 eV ε₁ often grazes zero, so the plasmon can be many eV wide, and another zero could have counted. Its energy hasn't been tested against measurement."], "values": {"unscreened_plasma_energy_of_free_electrons_eV": 5.57, "least_unscreened_plasma_energy_over_polarisations_eV": 4.35, "polarisation_of_plasmon_and_onset": "along c", "lowest_plasmon_eV": 11.21, "interband_onset_eV": null, "reflectance_percent": {"450 nm": 42, "550 nm": 50, "633 nm": 67, "650 nm": 70}, "permittivity_at_633_nm": {"ε1": -8.7, "ε2": 7.8}, "interband_ε2": {"0.5 eV": 66, "0.75 eV": 34, "1 eV": 33, "1.25 eV": 22, "1.5 eV": 14, "2 eV": 7.2, "3 eV": 8.7, "5 eV": 7.2}, "plasmonic_quality_−ε1/ε2_at_633_nm": 1.1, "colour_CIELAB": {"L*": 78, "a*": 9, "b*": 12, "C*": 15}, "sunlight_absorbed_by_an_opaque_piece_percent": 33, "daylight_through_a_10_nm_film_percent": 47, "width_of_hyperbolic_range_eV": 0.0, "absorption_of_a_small_sphere_in_water_um2_per_um3": {"400 to 700 nm": 27, "700 to 1350 nm": 3.9}, "mean_interband_ε2_from_800_to_2500_nm": 31}, "structure": {"cell": {"a": 5.412, "c": 4.276}, "sites": [["La", "1a", 0, 0, 0], ["Pd", "2c", "1/3", "2/3", 0], ["Zn", "3g", 0.5, 0, 0.5]], "relaxed_in": "r²SCAN", "starting_structure": "a calculated one from the Open Quantum Materials Database"}, "ground_state": {"method": "r²SCAN", "program": "dft", "energy_above_hull_meV_per_atom": 0, "magnetic_order": "none"}, "notes_on_the_results": {"notes": ["The DFT code found the electrons' ground state again for the spectrum, with its own PAW datasets, at the structure that an earlier build had relaxed. The spectrum's ε₁ includes, at each photon energy, the part from the empty bands above those that are summed, and from the atoms' cores where their datasets allow that.", "The free electrons' plasma energy is 5.57 eV (4.4 across c and 7.4 along c). The plasmon is given for light polarised along c, where the crystal conducts best. That polarisation's ε₁ first rises through zero at 3.82 eV, but with an ε₂ of 6.4 that is too damped to count as a plasmon. The lowest zero that is sharp, or has little loss, is the plasmon at 11.21 eV.", "Up to 8 eV, the mean ε₂ of the transitions between bands has a local peak of 9.1 at 4.5 eV. For light polarised along c, the ε₂ of the transitions between bands is already over 1 at 0.3 eV, the lowest energy that is looked at, so no onset is given. A clear window, in which it stays under 1 just above the plasmon, is looked for only where the plasmon lies under 5 eV.", "At 633 nm, by axis, ε is −7.4 + 8.0i across c and −11 + 7.3i along c. Depending on the polarisation, it reflects 64% across c and 75% along c, a contrast of 11 points.", "The absorption of a small sphere of it in water has no strong, clear peak between 0.5 and 5 eV, but rises to 72 μm² per μm³ by 5 eV. The sphere's plasmon needs ε₁ near −3.5 and a small ε₂.", "From 2.45 eV to 3.81 eV, ε₁ is negative for one polarisation and positive for another, and that is the widest of several such stretches. But to count as hyperbolic it has to be larger in size than ε₂ in both, and no such range is 0.05 eV wide. Within that stretch it comes nearest at 2.64 eV, where ε is 1.6 + 8.7i across c and −3.6 + 6.8i along c.", "ε₁ only grazes zero at the plasmon of 11.21 eV, so a small change in ε₁ would remove that crossing. At energies just above the plasmon it stays under 0.02, and it turns negative again at 11.33 eV. Its widest positive stretch after that is from 11.83 eV to 21.10 eV."]}, "run_times": {"this_property": ["r²SCAN single point with independent-particle optics (6 atoms, 640 k-points, 57 empty bands, k·p interpolation between the k-points): 47 s on 16 vCPUs (Intel Xeon)."]}}